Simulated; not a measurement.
{"formula": "Y4RhIr3", "space_group": "P4/mmm", "property": "magnetic ground state among collinear orders", "method": {"name": "r²SCAN", "program": "dft", "known_error": "On metals with no moment on V to Ni or in an f shell in our tests, it told rightly whether a magnet has a net moment or is an antiferromagnet in 4 of 7, gave moments to 7 of 18 that have no magnetic order, and made weak magnets' moments several times too large. Its competing phases and elements may have used any of our builds. Put on one zero, their energies agreed within 0.13 meV per atom in nine of ten, but about one magnetic run in fifty ended in another state."}, "notes": ["The moments are spins alone, and a site's is that within a sphere whose radius is about 0.4 of its atom's shortest bond.", "A label such as Ir1 counts that element's sites, in the structure's order.", "The values with spin–orbit coupling rest on a further run, with no atom moved and the spins started along c. All the others leave it out.", "The polarisation is averaged over about 0.1 eV."], "caution": "Some of these results are doubtful; see the notes after them.", "values": {"magnetic_order": "ferromagnetic", "kind_of_order_is_decided_in_this_method": false, "net_moment_μB_per_formula_unit": 0.21, "magnetisation_T": 0.015, "site_moments_μB": {"Rh": -0.07, "Ir1": 0.21, "Ir2": -0.05, "Ir3": 0.23}, "spin_polarisation_at_fermi_level_percent": 16, "with_spin_orbit": {"sizes_of_spin_moments_μB": {"Ir": {"from": 0.04, "to": 0.25}}, "net_spin_moment_μB_per_formula_unit": 0.23}, "without_it_on_the_same_k_points": {"sizes_of_spin_moments_μB": {"Ir": {"from": 0.02, "to": 0.3}}, "net_spin_moment_μB_per_formula_unit": 0.29}, "list_of_orders": [{"order": "parallel spins", "energy_meV_per_magnetic_atom": 0}, {"order": "spins opposed in all of the Ir3–Ir3 pairs at 4.86 Å and none at 6.76 Å (0.3 μB on only half of the Ir)", "energy_meV_per_magnetic_atom": 1.0}, {"order": "spins opposed in none of the Ir3–Ir3 pairs at 4.86 Å, all of the Ir1–Ir1 pairs at 6.76 Å and all of the Ir3–Ir3 pairs at 6.76 Å", "energy_meV_per_magnetic_atom": 1.7}]}, "structure": {"cell": {"a": 4.859, "c": 6.758}, "sites": [["Y", "4i", 0, 0.5, 0.2503], ["Rh", "1a", 0, 0, 0], ["Ir", "1b", 0, 0, 0.5], ["Ir", "1c", 0.5, 0.5, 0], ["Ir", "1d", 0.5, 0.5, 0.5]], "relaxed_in": "r²SCAN", "starting_structure": "a calculated one from the Alexandria database"}, "ground_state": {"method": "r²SCAN", "program": "dft", "energy_above_hull_meV_per_atom": 2}, "notes_on_the_results": {"notes": ["By their coarse meshes of k-points, the list's energies can be several meV off.", "The magnetic order is undecided, since the lowest states are too close to rank with confidence. The values are for one of them. DFT often gives a metal weak moments that the real one lacks, so this one's may not be real.", "This is the lowest state found from nine collinear starts. The list's distances and energies, per magnetic atom, are from rougher runs with fewer k-points, on the structure relaxed from parallel spins. With the two compared states relaxed and with the full k-points, the best other state lies within 0.1 meV per magnetic atom of it. The list leaves out further states, from +5.6 up. The atoms that count as magnetic here are 2/3 of the Ir.", "Its states at the Fermi level have no value with spin–orbit coupling, since the ground state and the further runs with it and without it don't all have the same net moment, which may or may not be the coupling's doing."]}}